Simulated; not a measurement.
{"formula": "La2Ru3RhSi4", "space_group": "P-4m2", "property": "optical response and colour of a metal", "method": {"name": "r²SCAN", "program": "dft", "known_error": "In our tests on 21 metals, its reflectance near 633 nm missed the measured one by 4 percentage points in the median, but by 19 to 28 in copper, TiN and AuAl₂, and in an earlier test by 38 in VN."}, "notes": ["The spectrum is that of independent particles, without local fields or spin–orbit coupling. The free electrons' damping isn't calculated, but taken as 0.1 eV. The transitions between bands are smeared by 0.1 eV, and their lifetimes, which would smooth peaks and dips, are left out.", "A reflectance is a flat surface's at normal incidence, and the colour is that of its mirror reflection in daylight. They and ε are means over polarisations. The film is free-standing and has that mean ε, and the sunlight is AM1.5G. The sphere is far smaller than the wavelength, and a value for a range is a mean over photon energy.", "r²SCAN misplaces the f levels of La, so the transitions from or to them are unreliable.", "The lowest plasmon is taken as the first energy at which ε₁ rises through zero with an ε₂ under 2, or under 5 if that zero is sharp. The strongest peak of energy loss can lie far higher. Over 8 eV ε₁ often grazes zero, so the plasmon can be many eV wide, and another zero could have counted. Its energy hasn't been tested against measurement."], "values": {"unscreened_plasma_energy_of_free_electrons_eV": 3.85, "least_unscreened_plasma_energy_over_polarisations_eV": 3.15, "polarisation_of_plasmon_and_onset": "along c", "lowest_plasmon_eV": 15.42, "interband_onset_eV": null, "reflectance_percent": {"450 nm": 40, "550 nm": 47, "633 nm": 46, "650 nm": 47}, "permittivity_at_633_nm": {"ε1": 5.0, "ε2": 16}, "interband_ε2": {"0.5 eV": 34, "0.75 eV": 29, "1 eV": 21, "1.25 eV": 15, "1.5 eV": 14, "2 eV": 16, "3 eV": 10, "5 eV": 9.8}, "colour_CIELAB": {"L*": 74, "a*": -3, "b*": 6, "C*": 7}, "sunlight_absorbed_by_an_opaque_piece_percent": 49, "daylight_through_a_10_nm_film_percent": 28, "width_of_hyperbolic_range_eV": 0.0, "absorption_of_a_small_sphere_in_water_um2_per_um3": {"400 to 700 nm": 17, "700 to 1350 nm": 7.4}, "mean_interband_ε2_from_800_to_2500_nm": 22}, "structure": {"cell": {"a": 4.202, "c": 10.098}, "sites": [["La", "2g", 0, 0.5, 0.2462], ["Ru", "1a", 0, 0, 0], ["Ru", "1b", 0.5, 0.5, 0], ["Ru", "1c", 0.5, 0.5, 0.5], ["Rh", "1d", 0, 0, 0.5], ["Si", "2g", 0, 0.5, 0.6134], ["Si", "2g", 0, 0.5, 0.8912]], "relaxed_in": "r²SCAN", "starting_structure": "a guess, made by putting other elements into another crystal's structure, and relaxing or resizing it with learned potentials"}, "ground_state": {"method": "r²SCAN", "program": "dft", "energy_above_hull_meV_per_atom": 0, "magnetic_order": "none"}, "notes_on_the_results": {"notes": ["The free electrons' plasma energy is 3.85 eV (3.1 across c and 5.0 along c). The plasmon is given for light polarised along c, where the crystal conducts best. That polarisation's ε₁ first rises through zero at 1.57 eV, but with an ε₂ of 9.1 that is too damped to count as a plasmon. The lowest zero that is sharp, or has little loss, is the plasmon at 15.42 eV.", "For light polarised along c, the ε₂ of the transitions between bands is already over 1 at 0.3 eV, the lowest energy that is looked at, so no onset is given. A clear window, in which it stays under 1 just above the plasmon, is looked for only where the plasmon lies under 5 eV.", "The absorption of a small sphere of it in water has no strong, clear peak between 0.5 and 5 eV, but rises to 43 μm² per μm³ by 5 eV. The sphere's plasmon needs ε₁ near −3.5 and a small ε₂.", "From 5.22 eV to 6.23 eV, ε₁ is negative for one polarisation and positive for another, and that is the widest of several such stretches. But to count as hyperbolic it has to be larger in size than ε₂ in both, and no such range is 0.05 eV wide. Within that stretch it comes nearest at 6.03 eV, where ε is 1.2 + 6.8i across c and −1.2 + 6.9i along c."]}, "run_times": {"this_property": ["r²SCAN single point with independent-particle optics (10 atoms, 300 k-points, 97 empty bands): 45 min on 4 vCPUs (AMD EPYC)."]}}